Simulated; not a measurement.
{"formula": "BaLaMn2Se5", "space_group": "P4/mmm", "property": "Bader charges", "method": {"name": "r²SCAN+rVV10, with Bader's analysis of the density", "program": "our DFT code", "known_error": "In our tests on over 100 crystals, our DFT code's and VASP's mean charges of an element differed by 0.01 e in the median, and by about 0.3 e at most, in perchlorates, where our DFT code's match a calculation with all the electrons."}, "notes": ["Sites are numbered by element in the order of the structure's list, and are given only where an element's atoms differ by 0.05 e or more.", "A Bader charge is not an oxidation state: in a salt it's usually smaller, and in an alloy it also counts how the atoms share the space.", "Our own script averages the atoms' charges, and gives any maximum of the density on a bond between two like atoms of a non-metal or metalloid to those atoms.", "Electrons between the atoms, as in an electride, count as an atom's unless the density has a maximum there.", "The remaining notes are on the crystal's structure and ground state.", "Without a U, r²SCAN+rVV10 can turn an insulating sulfide or selenide with moments into a metal, as r²SCAN did GaV₄S₈ in our tests, though most such metals had no gap in HSE06 either.", "r²SCAN+rVV10 can give a metal moments that are too large, or that the real one lacks, and can choose the wrong order."], "caution": "The crystal's structure or ground state is in some doubt; see the notes after the results.", "values": {"mean_charges_e": {"Ba": 1.55, "La": 1.86, "Mn": 1.14, "Se": -1.14}, "charges_of_unlike_sites_e": {"Se1": -1.22, "Se2": -1.11}, "mean_basin_volumes_Å3": {"Ba": 29.3, "La": 21.5, "Mn": 12.9, "Se": 31.8}}, "structure": {"cell": {"a": 4.957, "c": 9.583}, "sites": [["Ba", "1a", 0, 0, 0], ["La", "1b", 0, 0, 0.5], ["Mn", "2h", 0.5, 0.5, 0.2562], ["Se", "1c", 0.5, 0.5, 0], ["Se", "4i", 0, 0.5, 0.3045]], "relaxed_in": "r²SCAN+rVV10", "starting_structure": "a calculated one from the Open Quantum Materials Database"}, "ground_state": {"method": "r²SCAN+rVV10", "program": "our DFT code", "energy_above_hull_meV_per_atom": 66, "magnetic_order": "antiferromagnetic"}, "notes_on_the_results": {"notes": ["The remaining notes are on the crystal's structure and ground state.", "The Mn ions lie on a symmetry axis and, by a rough count from the net moment, may have their d level partly filled, and no run started from a Jahn–Teller distortion that alternates from ion to ion. So r²SCAN+rVV10 could have missed a gap that needs such a distortion, or an order of the orbitals or charges."]}, "run_times": {"this_property": ["Our DFT code, r²SCAN+rVV10 single point with Bader charges (9 atoms, 392 k-points, spin-polarised): 39 s on 16 vCPUs (AMD EPYC)."]}}